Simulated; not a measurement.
{"formula": "Cd2GeSiAs4", "space_group": "I-4", "property": "Bader charges", "method": {"name": "r²SCAN+rVV10, with Bader's analysis of the density", "program": "our DFT code", "known_error": "In our tests on over 100 crystals, our DFT code's and VASP's mean charges of an element differed by 0.01 e in the median, and by about 0.3 e at most, in perchlorates, where our DFT code's match a calculation with all the electrons."}, "notes": ["A Bader charge is not an oxidation state: in a salt it's usually smaller, and in an alloy it also counts how the atoms share the space.", "Our own script averages the atoms' charges, and gives any maximum of the density on a bond between two like atoms of a non-metal or metalloid to those atoms."], "caution": "The crystal's structure or ground state is in some doubt; see the notes after the results.", "structure": {"cell": {"a": 5.925, "c": 11.07}, "sites": [["Cd", "2a", 0, 0, 0], ["Cd", "2c", 0, 0.5, 0.25], ["Ge", "2b", 0, 0, 0.5], ["Si", "2d", 0, 0.5, 0.75], ["As", "8g", 0.2159, 0.2557, 0.6278]], "relaxed_in": "r²SCAN+rVV10", "starting_structure": "a calculated one from the Open Quantum Materials Database"}, "values": {"mean_charges_e": {"Cd": 0.56, "Ge": 0.55, "Si": 1.38, "As": -0.76}, "mean_basin_volumes_Å3": {"Cd": 22.6, "Ge": 19.2, "Si": 13.5, "As": 29.1}}, "ground_state": {"method": "r²SCAN+rVV10", "program": "our DFT code", "energy_above_hull_meV_per_atom": 0, "magnetic_order": "none"}, "notes_on_the_results": {"notes": ["The remaining notes are on the crystal's structure and ground state.", "At its size, the gap in r²SCAN+rVV10 is typically 20 to 40% too narrow, by our tests, and can be under half the real one."]}, "run_times": {"this_property": ["Our DFT code, r²SCAN+rVV10 single point with Bader charges (8 atoms, 200 k-points): 42 s on 4 vCPUs (AMD EPYC)."]}}